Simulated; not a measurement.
{"guest": "O", "face": "CoAl(110)", "about": "O on the face and between the atoms under it. That bears on whether it gathers at the face of a growing film of CoAl, or is buried in it. The face was cut from the crystal with a = 2.84 Å, with Al and Co outermost. It's the face that NiAl and RhAl have lowest in rev-vdW-DF2, and its surface energy is 5% above that of CoAl's own lowest, (210), at the middle of the film's range of chemical potentials. In r²SCAN+rVV10 a thinner clean slab has a lower magnetic state, which isn't used.", "coverage": "1 O atom in the cell, or 1.5 on each nm²", "method": "Plane-wave PAW DFT in VASP 6.6.1, with its usual datasets at 450 eV. rev-vdW-DF2 made the structures, from the proposals of the learned potential PET-MAD. RPBE, BEEF-vdW and r²SCAN+rVV10 are single points on those, with all lengths scaled to each one's own lattice. The face is an ideal one, in a small cell with no other defect, and energies are electronic unless they say otherwise. The slab is Al36Co36, 10.1 Å thick with its lowest 24 atoms held, in a cell of 0.68 nm² by 23.5 Å. Its k-mesh is 3×3 for structures and 4×4 shifted for energies, which are extrapolated from a Gaussian smearing of 0.2 eV, and have a dipole correction. The slab's runs have no spin, and each state was tested for a magnet from one start in rev-vdW-DF2. Against rev-vdW-DF2's, lengths are +1.3% in RPBE, +0.7% in BEEF-vdW, -0.7% in r²SCAN+rVV10. A depth is measured from the surface that a ball of radius 4 Å traces as it rolls over the film's nuclei. An atom is on the face where that is negative, shallow down to 2.15 Å, and deep from there to 4.3 Å.", "search": "PET-MAD relaxed 150 starts of the atom, on the face and under it, and found 18 minima that leave the other atoms on their sites. DFT relaxed the lowest few of each zone, and also started in up to three shallow holes where PET-MAD has no minimum. A zone's state is the lowest that ended there. Any structure in which whole planes of the film had slid was set aside, even if lower, since these values are for the unfaulted film. PET-MAD then tried 0 bands between near minima, and 0 pushes of the atom. A top is the highest saddle that DFT converged on the lowest route that was found between two states, and was followed down on both sides. A route may begin at any site on the face whose depth is less than −0.8 Å, since moves along the face are taken to be easier. A lower state or route may exist, and a hop this near the face needn't have the bulk's barrier. Last, as a test, each buried state with a film atom over 0.6 Å off its clean site was shaken at random, by about 0.08 Å an atom, and relaxed again. One such shake can miss an unstable state.", "known_errors": ["Our check against measurements, mostly quoted ones, had only lone atoms in pure metals, with no halogen and only two on a lattice site. It added the interstitials' zero-point energies. For the deepest H's energy against the enthalpy of solution in the bulk, in 14 cases (H), rev-vdW-DF2 was off by a mean 0.11 eV (24% of their mean size), and by 21% in the changes between them, which met our mark. The first figure is 42% in RPBE, 52% in BEEF-vdW and 23% in r²SCAN+rVV10. For the face's state against the deepest, beside the enthalpy of segregation, in 15 cases (C, S, Si and H), rev-vdW-DF2 was off by a mean 0.29 eV (23% of their mean size), and by 56% in the changes between them, which missed our mark. The first figure is 25% in RPBE, 25% in BEEF-vdW and 30% in r²SCAN+rVV10. Those on a lattice site were off by 0.70 eV (50%) and 0.75 eV (79%), against measurements that we had marked beforehand as weak.", "For the barriers against measured ones, most of which are of diffusion in the bulk and were set beside the inner hop's, in 15 cases (C, H, N and O), rev-vdW-DF2 was off by a mean 0.24 eV (18% of their mean size), and by 34% in the changes between them, which missed our mark. The first figure is 17% in RPBE, 19% in BEEF-vdW and 19% in r²SCAN+rVV10.", "In random samples, the differences between a case's states and tops moved by a mean 0.01 eV (1% of their mean size) and at most 0.10 eV, in 174 cases, with two more k-points each way in rev-vdW-DF2. Lone atoms' formation energies then moved by a mean 0.01 eV (1% of their mean size) and at most 0.14 eV, in 171 cases. The Bader charges' grid wasn't tested.", "Our DFT code, a second code with its own datasets, differed on the energies between states and tops by a mean 0.02 eV (1% of their mean size) and at most 0.14 eV, in 122 cases, and in r²SCAN+rVV10 by a mean 0.02 eV (1% of their mean size) and at most 0.15 eV, in 122 cases. It didn't repeat the formation energies.", "On lattice sites, a larger slab moved those differences in rev-vdW-DF2 by a mean 0.11 eV (13% of their mean size) and at most 0.53 eV, in 18 cases, and the formation energies by a mean 0.09 eV (5% of their mean size) and at most 0.59 eV, in 20 cases.", "Between the atoms, a larger slab moved those differences in rev-vdW-DF2 by a mean 0.08 eV (4% of their mean size) and at most 0.37 eV, in 9 cases, and the formation energies by a mean 0.05 eV (4% of their mean size) and at most 0.20 eV, in 9 cases.", "With three times the starts, on the same potential, 1 of 119 states and 1 of 15 tops were new or over 0.05 eV lower."], "states": {"on the face": {"formation_energy_eV": {"from": "H2O less H2, in the gas", "rev-vdW-DF2": -0.83, "RPBE": -0.44, "BEEF-vdW": -0.74, "r²SCAN+rVV10": -0.9, "range": "0.46 eV, 63% of their mean size", "signs": "agree"}, "in_rev-vdW-DF2": {"depth_Å": -1.31, "height_over_the_clean_face's_outermost_atoms_Å": 1.02, "nearest_neighbours_Å": {"Al": [1.82, 1.82], "Co": [1.95]}, "bader_charge_e": -1.44, "largest_move_of_a_film_atom_Å": 0.1, "strain_energy_of_the_film_without_its_guests_on_the_structures_mesh_eV": 0.1, "wavenumbers_cm-1": "284 458 495", "it_and_its_neighbours_Å": "O 0.00 0.00 1.02; Al 1.01 -1.18 0.07; Al 0.03 1.55 0.07; Co -1.44 -0.51 -0.20"}}, "shallow": {"formation_energy_eV": {"from": "H2O less H2, in the gas", "rev-vdW-DF2": 1.18, "RPBE": 1.86, "BEEF-vdW": 1.53, "r²SCAN+rVV10": 1.4, "range": "0.68 eV, 46% of their mean size", "signs": "agree"}, "energy_over_that_on_the_face_eV": {"rev-vdW-DF2": 2.01, "RPBE": 2.3, "BEEF-vdW": 2.27, "r²SCAN+rVV10": 2.3, "range": "0.29 eV, 13% of their mean size", "signs": "agree"}, "in_rev-vdW-DF2": {"depth_Å": 0.59, "height_over_the_clean_face's_outermost_atoms_Å": -0.84, "nearest_neighbours_Å": {"Al": [1.83, 1.85], "Co": [1.98, 1.98, 2.13, 2.14]}, "bader_charge_e": -1.48, "largest_move_of_a_film_atom_Å": 0.62, "strain_energy_of_the_film_without_its_guests_on_the_structures_mesh_eV": 1.05, "wavenumbers_cm-1": "284 394 566", "it_and_its_neighbours_Å": "O 0.00 0.00 -0.84; Al 1.20 0.42 0.48; Al -1.15 -0.41 -2.22; Co -0.44 -1.82 -0.19; Co -1.50 1.13 -0.19; Co 0.38 1.68 -2.09; Co 1.35 -1.08 -2.09"}}, "deep": {"formation_energy_eV": {"from": "H2O less H2, in the gas", "rev-vdW-DF2": 1.91, "RPBE": 2.51, "BEEF-vdW": 2.27, "r²SCAN+rVV10": 2.22, "range": "0.60 eV, 27% of their mean size", "signs": "agree"}, "energy_over_that_on_the_face_eV": {"rev-vdW-DF2": 2.74, "RPBE": 2.96, "BEEF-vdW": 3.01, "r²SCAN+rVV10": 3.12, "range": "0.38 eV, 13% of their mean size", "signs": "agree"}, "in_rev-vdW-DF2": {"depth_Å": 2.23, "height_over_the_clean_face's_outermost_atoms_Å": -2.27, "nearest_neighbours_Å": {"Co": [1.83, 1.83], "Al": [1.89, 1.97, 1.99]}, "bader_charge_e": -1.58, "largest_move_of_a_film_atom_Å": 0.41, "strain_energy_of_the_film_without_its_guests_on_the_structures_mesh_eV": 1.39, "wavenumbers_cm-1": "288 329 725", "it_and_its_neighbours_Å": "O 0.00 0.00 -2.27; Co -0.62 1.70 -2.01; Co 0.59 -1.71 -2.01; Al -0.01 0.00 -4.16; Al 1.85 0.64 -2.07; Al -1.87 -0.65 -2.08"}}}, "barriers": {"rates": "By transition-state theory for one atom, at kT/h over the highest in free energy of the top and the two states, with no tunnelling or count of equivalent paths. Only that atom vibrates, harmonically and as in rev-vdW-DF2, with modes under 50 cm⁻¹ raised to that. At a top it has the two modes across its own motion.", "°C": [200, 300, 400], "from the face to the shallow state": "Unknown, which doesn't show that it's high. The two ends of one of DFT's bands fall with no barrier to a lower minimum between them.", "from the shallow state to the deep state": {"route": "PET-MAD had no route, so DFT searched from the straight line between the two states.", "inward": {"barrier_eV": {"rev-vdW-DF2": 0.75, "RPBE": 0.67, "BEEF-vdW": 0.76, "r²SCAN+rVV10": 0.82, "range": "0.15 eV, 20% of their mean size"}, "rev-vdW-DF2_zero_point_change_to_the_top_eV": -0.02, "rev-vdW-DF2_prefactor_at_300_°C_per_s": "7.5e+12", "log10_rate_constant_per_s": {"rev-vdW-DF2": [5.0, 6.4, 7.4], "RPBE": [5.8, 7.1, 8.0], "BEEF-vdW": [4.9, 6.3, 7.3], "r²SCAN+rVV10": [4.2, 5.8, 6.8], "range": [1.6, 1.3, 1.2]}}, "outward": {"barrier_eV": {"rev-vdW-DF2": 0.02, "RPBE": 0.02, "BEEF-vdW": 0.02, "r²SCAN+rVV10": 0.0, "range": "0.02 eV, of values near zero"}, "rev-vdW-DF2_zero_point_change_to_the_top_eV": -0.02, "rev-vdW-DF2_prefactor_at_300_°C_per_s": "7.5e+12", "log10_rate_constant_per_s": {"rev-vdW-DF2": [12.9, 12.9, 12.9], "RPBE": [12.9, 12.9, 12.9], "BEEF-vdW": [12.9, 12.9, 12.9], "r²SCAN+rVV10": [13.0, 13.0, 13.0], "range": [0.1, 0.1, 0.1]}}, "top_in_rev-vdW-DF2": {"depth_Å": 1.91, "height_over_the_clean_face's_outermost_atoms_Å": -1.99, "nearest_neighbours_Å": {"Co": [1.82, 1.82], "Al": [1.98, 2.0, 2.09, 2.11]}, "bader_charge_e": -1.6, "largest_move_of_a_film_atom_Å": 0.41, "strain_energy_of_the_film_without_its_guests_on_the_structures_mesh_eV": 1.35, "wavenumbers_cm-1": "242 746", "it_and_its_neighbours_Å": "O 0.00 0.00 -1.99; Co 0.59 -1.72 -2.07; Co -0.62 1.71 -2.07; Al 1.86 0.65 -2.07; Al -1.89 -0.65 -2.07; Al -0.01 0.00 0.10; Al -0.01 0.00 -4.10"}, "minima_on_its_two_sides_in_rev-vdW-DF2": {"outer": {"is": "shallow", "depth_Å": 1.66, "eV_against_the_top_on_the_structures_mesh": -0.09}, "inner": {"is": "deep", "depth_Å": 2.2, "eV_against_the_top_on_the_structures_mesh": -0.02}}}}, "run_times": ["rev-vdW-DF2 single points on a crystal at several volumes in VASP (2 atoms): 338 s on 16 vCPUs (AMD EPYC).", "RPBE single points on a crystal at several volumes in VASP (2 atoms): 24 s on 16 vCPUs (AMD EPYC).", "BEEF-vdW single points on a crystal at several volumes in VASP (2 atoms): 388 s on 16 vCPUs (AMD EPYC).", "r²SCAN+rVV10 single points on a crystal at several volumes in VASP (2 atoms): 83 s on 16 vCPUs (AMD EPYC).", "a search with the learned potential PET-MAD, 4 runs (72 to 73 atoms): 49 to 335 s each on 16 vCPUs (AMD EPYC).", "rev-vdW-DF2 relaxation of a slab in VASP, with the learned potential PET-MAD choosing the steps, 15 runs (72 to 73 atoms): 470 to 2,437 s each on 16 vCPUs (AMD EPYC).", "rev-vdW-DF2 single point on a slab in VASP, with Bader's charges by critic2, 6 runs (72 to 73 atoms): 482 to 794 s each on 16 vCPUs (AMD EPYC, Intel Xeon).", "RPBE, BEEF-vdW and r²SCAN+rVV10 single points on a slab in VASP, 5 runs (72 to 73 atoms): 2,910 to 3,743 s each on 16 vCPUs (AMD EPYC, Intel Xeon).", "rev-vdW-DF2 test for spin in VASP (72 atoms): 4,205 s on 16 vCPUs (Intel Xeon).", "rev-vdW-DF2 test for spin, force constants of a guest, and single point without it in VASP, 5 runs (73 atoms): 2,708 to 3,903 s each on 16 vCPUs (AMD EPYC, Intel Xeon).", "rev-vdW-DF2 band between two minima in VASP, with the learned potential PET-MAD choosing the steps, 2 runs (73 atoms): 5,137 to 7,175 s each on 32 vCPUs (AMD EPYC).", "rev-vdW-DF2 relaxation of a molecule, and its single points in four functionals, in VASP, 2 runs (2 to 3 atoms): 132 to 209 s each on 16 vCPUs (AMD EPYC)."]}